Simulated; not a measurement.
{"formula": "Cs3VF6", "space_group": "R-3m", "property": "relaxed structure and formation energy", "method": {"name": "r²SCAN+U (U = 1 eV on V)", "program": "dft", "known_error": "On oxides and halides with a U in our tests, it missed measured formation enthalpies by 0.03 eV per atom and volumes by 1% on average. Its competing phases and elements may have used any of our builds. Put on one zero, their energies agreed within 0.13 meV per atom in nine of ten, but about one magnetic run in fifty ended in another state."}, "notes": ["A learned potential took the relaxation's first steps, and DFT finished it. No distortion of lower symmetry was looked for, except any that an order of spins or orbitals brings, so the crystal may be unstable against one.", "The hull is built from a list of measured and predicted phases of these elements, in the same method. Most of those were relaxed by a learned potential and then loosely by DFT, which in a few left the potential's cell as it was.", "The energies of the metals with a U, and of O₂, F₂ and Cl₂, each have a shift that is fitted to measured formation enthalpies.", "In our tests on fluorides of Cr and Co, the method favoured the metal's higher valence by about 0.2 eV per metal atom, which bears on the energy above the hull.", "A label such as Cs1 counts that element's sites, in the structure's order.", "The formation energy is relative to bcc Cs, V's fitted energy and F₂'s fitted energy.", "In our tests on five chlorides and bromides, the gap in r²SCAN with a U was up to 1.5 eV too narrow. We have tested no fluoride, whose gap may be several eV too narrow.", "r²SCAN+U can choose the wrong magnetic order, or give one to a crystal that really has none.", "With a U, an order of the d orbitals can distort a crystal far more than it really does."], "caution": "Some of these results are doubtful; see the notes after them.", "structure": {"cell": {"a": 6.373, "c": 18.734}, "sites": [["Cs", "3a", 0, 0, 0], ["Cs", "6c", 0, 0, 0.2272], ["V", "3b", 0, 0, 0.5], ["F", "18h", 0.1454, 0.8546, 0.5594]], "relaxed_in": "r²SCAN+U (U = 1 eV on V)", "before_relaxation": {"source": "a calculated one from the Materials Project", "space_group": "Fm-3m", "cell": {"a": 9.463}, "sites": [["Cs", "4a", 0, 0, 0], ["Cs", "8c", 0.25, 0.25, 0.25], ["V", "4b", 0.5, 0.5, 0.5], ["F", "24e", 0.2944, 0, 0]]}}, "values": {"formation_energy_eV_per_atom": -3.146, "energy_above_hull_meV_per_atom": 0, "band_gap_eV": 1.91, "gap_is_direct": false, "least_direct_gap_eV": 1.92, "density_g_per_cm3": 4.26, "volume_Å3_per_atom": 21.97, "magnetic_order": "ferromagnetic", "kind_of_order_is_decided_in_this_method": false, "net_moment_μB_per_formula_unit": 2.0, "dimensions_of_bonding": 3, "is_polar": false, "nearest_neighbours_Å": {"V–F": 1.95, "Cs–F": 2.89}, "neighbours": {"Cs1": "6 F at 2.89 Å [CsF₆ octahedron, angles 77 to 103°]", "Cs2": "9 F (3 at 3.06 and 6 at 3.20 Å)", "V": "6 F at 1.95 Å [VF₆ octahedron]", "F": "1 V at 1.95 Å and 4 Cs (1 at 2.89, 1 at 3.06 and 2 at 3.20 Å)"}, "shortest_distances_of_other_pairs_Å": {"Cs–V": 3.85}, "lowest_mixture_of_other_formulas": [{"formula": "Cs2VF5", "space_group": "P4/mmm", "share_of_atoms": 0.8, "formation_energy_eV_per_atom": -3.203, "structure_is_by_analogy": true}, {"formula": "CsF", "space_group": "Fm-3m", "share_of_atoms": 0.2, "formation_energy_eV_per_atom": -2.867, "structure_is_from": "the Materials Project"}], "energy_above_that_mixture_meV_per_atom": -11}, "notes_on_the_results": {"notes": ["Another state ties with parallel spins, which are shown by convention.", "The lowest orders that were compared lie within 1 meV per magnetic atom of each other, so in this method the crystal would order only below about 10 K, if at all, unless other pairs of spins couple more strongly.", "The crystal's relaxation moved far from the starting structure.", "The crystal's relaxation began in space group Fm-3m with 10 atoms in the primitive cell, and didn't keep that symmetry.", "Another structure of this formula, one built by analogy in space group P2_1/c, lies 1 meV per atom below the crystal, which counts as a tie, and its volume is about 4% smaller.", "The magnetic order is undecided, since the lowest states are too close to rank with confidence.", "Occupations of the d shells' natural orbitals, out of 1 for each spin, with U = 1 eV on V: V, majority 0.99 × 2, 0.20 × 2, 0.11 and minority 0.18 × 2, 0.09, 0.07 × 2.", "The electrons with a U may settle in several states, and this is the lowest that a search found in this cell. The orbitals with a U have less symmetry than the starting structure, and the atoms were free to follow.", "The band gap is indirect, from the zone-boundary point k = (0, 0.5, 1) to Γ. Both edges of the gap belong to the majority spin. The least direct gap within one spin lies at the zone-boundary point k = (0, 0.5, 1). Here k is in the reciprocal axes of the conventional cell."]}, "run_times": {"relaxation_and_ground_state": ["The learned potential PET-OMat, first guess at the structure, which DFT may not use (10 atoms): 11 s on 4 vCPUs (AMD EPYC).", "r²SCAN+U single point, 2 runs (10 atoms, spin-polarised): 24 s (4×4×4 k-mesh) and 26 s (50 k-points) on 4 vCPUs (Intel Xeon).", "r²SCAN+U search for the lowest filling of the orbitals, 3 runs (10 atoms, 16 k-points, spin-polarised, light settings): 9 to 72 s each on 4 vCPUs (Intel Xeon), summing to 2.1 min.", "r²SCAN+U single point, 22 runs: from 4 s (10 atoms, 3×3×3 k-mesh, light settings) to 37 s (20 atoms, 54 k-points, spin-polarised, light settings) on 4 vCPUs (Intel Xeon), summing to 5.5 min.", "r²SCAN+U single point, 2 runs (20 atoms, spin-polarised): 14 s (108 k-points) and 23 s (100 k-points) on 16 vCPUs.", "r²SCAN+U relaxation, 3 runs (10 atoms, spin-polarised): from 12 s (50 k-points, 2 steps) to 52 s (4×4×4 k-mesh, 12 steps) on 4 vCPUs (Intel Xeon), summing to 1.8 min.", "r²SCAN+U relaxation (10 atoms, 48 k-points, spin-polarised, 4 steps): 9 s on 16 vCPUs (Intel Xeon).", "r²SCAN+U single point with band energies, 2 runs (10 atoms, 200 k-points, spin-polarised): 5 s (bands at 21 k-points) and 11 s (bands at 49 k-points) on 16 vCPUs.", "Together these used 58 vCPU-minutes."]}}